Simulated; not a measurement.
{"formula": "PaVCo2H6", "space_group": "R-3m", "property": "relaxed structure and formation energy", "method": {"name": "r²SCAN", "program": "dft", "known_error": "On compounds of Pa to Cm in our tests, with or without rVV10, it missed over 50 measured formation enthalpies by 0.07 to 0.08 eV per atom and 147 volumes by 2.2% on average. Its competing phases and elements may have used any of our builds. Put on one zero, their energies agreed within 0.13 meV per atom in nine of ten, but about one magnetic run in fifty ended in another state."}, "notes": ["A learned potential took the relaxation's first steps, and DFT finished it. No distortion of lower symmetry was looked for, except any that an order of spins or orbitals brings, so the crystal may be unstable against one.", "The values with spin–orbit coupling rest on a further run, with no atom moved and the spins started along c. All the others leave it out. With Pa to Cm we haven't tested the coupling's effect on the formation energy against measurement, and it can differ much between functionals and between programs.", "The hull is built from a list of measured and predicted phases of these elements, in the same method. Most of those were relaxed by a learned potential and then loosely by DFT, which in a few left the potential's cell as it was.", "In our tests the cohesive energies of 22 transition metals missed by 0.4 eV per atom on average, and a compound carries its elements' errors in proportion.", "In our tests the cohesive energies of Th to Cm missed by up to 1 eV per atom.", "The states at the Fermi level are averaged over about 0.1 eV.", "The formation energy leaves out zero-point energy, which matters with so much hydrogen.", "Our list of phases has no other structure of this formula, so none was compared.", "Few compounds of Pa have been made, so a missing competing phase is likelier than usual.", "Protactinium has no stable isotope, so this crystal is radioactive.", "r²SCAN can give a metal moments that are too large, or that the real one lacks, and can choose the wrong order."], "structure": {"cell": {"a": 4.318, "c": 14.578}, "sites": [["Pa", "3a", 0, 0, 0], ["V", "3b", 0, 0, 0.5], ["Co", "6c", 0, 0, 0.2038], ["H", "18h", 0.1553, 0.8447, 0.4001]], "relaxed_in": "r²SCAN", "before_relaxation": {"source": "a calculated one from the Alexandria database", "space_group": "R-3m", "cell": {"a": 4.311, "c": 14.461}, "sites": [["Pa", "3a", 0, 0, 0], ["V", "3b", 0, 0, 0.5], ["Co", "6c", 0, 0, 0.2006], ["H", "18h", 0.1562, 0.8438, 0.4007]]}}, "values": {"formation_energy_eV_per_atom": -0.313, "energy_above_hull_meV_per_atom": 0, "cohesive_energy_eV_per_atom": 3.76, "band_gap_eV": 0.0, "states_at_fermi_level_per_eV_per_atom": 0.21, "unenhanced_sommerfeld_coefficient_mJ_per_K2_per_mol_of_atoms": 0.5, "density_g_per_cm3": 8.59, "volume_Å3_per_atom": 7.85, "magnetic_order": "ferromagnetic", "kind_of_order_is_decided_in_this_method": true, "net_moment_μB_per_formula_unit": 3.99, "formation_energy_with_spin_orbit_eV_per_atom": -0.317, "band_gap_with_spin_orbit_eV": 0.0, "states_at_fermi_level_with_spin_orbit_per_eV_per_atom": 0.23, "dimensions_of_bonding": 3, "is_polar": false, "nearest_neighbours_Å": {"Co–H": 1.62, "V–H": 1.86, "Pa–H": 2.37}, "neighbours": {"Pa": "12 H at 2.37 Å, 8 Co (2 at 2.97 and 6 at 3.13 Å) and 6 V at 3.48 Å", "V": "6 H at 1.86 Å, 6 Co at 2.55 Å and 6 Pa at 3.48 Å", "Co": "3 H at 1.62 Å, 3 V at 2.55 Å, 3 Co at 2.72 Å and 4 Pa (1 at 2.97 and 3 at 3.13 Å)", "H": "1 Co at 1.62 Å, 1 V at 1.86 Å and 2 Pa at 2.37 Å"}, "lowest_mixture_of_other_formulas": [{"formula": "PaCoH5", "space_group": "Immm", "share_of_atoms": 0.35, "formation_energy_eV_per_atom": -0.312, "structure_is_from": "Alexandria"}, {"formula": "VH2", "space_group": "I4/mmm", "share_of_atoms": 0.3, "formation_energy_eV_per_atom": -0.282, "structure_is_from": "the Materials Project"}, {"formula": "PaCoH3", "space_group": "Cmcm", "share_of_atoms": 0.25, "formation_energy_eV_per_atom": -0.356, "structure_is_by_analogy": true}, {"formula": "Co", "share_of_atoms": 0.1}], "energy_above_that_mixture_meV_per_atom": -30}, "notes_on_the_results": {"notes": ["Through its 12 H, Pa shares edges with 6 Pa, 6 V and 6 Co. Through its 6 H, V shares edges with 6 Pa, and corners with 6 Co. Through its 3 H, Co shares edges with 3 Pa, and corners with 3 V.", "The formation energy is relative to tetragonal Pa, bcc V, ferromagnetic fcc Co (lower in r²SCAN than its usual form) and H₂ molecules.", "It has no gap, as the valence and conduction bands overlap, by at least 0.41 eV. DFT can miss strong correlation in the 5f bands of protactinium, so the real states at the Fermi level may be quite different.", "With spin–orbit coupling it has no gap, as the valence and conduction bands, of both spins together, overlap by at least 0.42 eV. Without it there is none, as they overlap by at least 0.41 eV. The two overlaps come from different k-points, so a change in them needn't all be the coupling's."]}, "run_times": {"relaxation_and_ground_state": ["The learned potential PET-OMat, first guess at the structure, which DFT may not use (10 atoms): 12 s on 4 vCPUs (Intel Xeon).", "r²SCAN single point, 6 runs (10 atoms): from 6 s (448 k-points, light settings) to 39 s (448 k-points, spin-polarised, light settings) on 4 vCPUs (Intel Xeon), summing to 1.7 min.", "r²SCAN single point, 13 runs (spin-polarised): from 8 s (20 atoms, 256 k-points, light settings) to 39 s (20 atoms, 576 k-points) on 16 vCPUs (Intel Xeon), summing to 3.5 min.", "r²SCAN relaxation, 4 runs (spin-polarised): from 16 s (10 atoms, 675 k-points, 7 steps) to 35 s (20 atoms, 800 k-points, 5 steps) on 16 vCPUs (Intel Xeon), summing to 1.9 min.", "r²SCAN single point with band energies, 5 runs (10 atoms, 1,600 k-points, spin-polarised): from 10 s (bands at 18 k-points) to 23 s (bands at 292 k-points) on 16 vCPUs (Intel Xeon), summing to 82 s.", "r²SCAN single point with density of states (10 atoms, 245 k-points, 1,960-point k-mesh for the density of states, spin-polarised): 8 s on 16 vCPUs (Intel Xeon).", "r²SCAN+SOC single point with density of states (10 atoms, 245 k-points, 1,960-point k-mesh for the density of states): 17 s on 16 vCPUs (Intel Xeon).", "r²SCAN+SOC single point with band energies (10 atoms, 245 k-points, bands at 19 k-points): 16 s on 16 vCPUs (Intel Xeon).", "Together these used 2.1 vCPU-hours."]}}